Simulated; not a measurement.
{"formula": "Sr2Ti2As2OF2", "space_group": "I4/mmm", "property": "band gap", "method": {"name": "HSE06, without phonons or spin–orbit coupling", "program": "dft", "known_error": "In our tests on seven magnetic oxides of Ti or V, HSE06's gap was 0.9 to 2.2 eV wider than the measured one."}, "notes": ["Whether the gap is direct is judged in the zone of the magnetic cell, which is 4 times as large as the crystal's primitive cell and folds its bands.", "HSE06 can hold up moments and open a false gap in a compound that is really a metal, as many with one d electron or a mixed valence are.", "The remaining notes are on the crystal's structure and ground state.", "r²SCAN can choose the wrong magnetic order, or give one to a crystal that really has none."], "caution": "The crystal's structure or ground state is in some doubt; see the notes after the results.", "values": {"band_gap_eV": 0.52, "gap_type": "indirect", "least_direct_gap_eV": 0.69, "sizes_of_the_largest_moments_within_atomic_spheres_μB": {"Ti": 0.54}}, "structure": {"cell": {"a": 4.048, "c": 19.505}, "sites": [["Sr", "4e", 0, 0, 0.1774], ["Ti", "4c", 0, 0.5, 0], ["As", "4e", 0, 0, 0.4081], ["O", "2a", 0, 0, 0], ["F", "4d", 0, 0.5, 0.25]], "relaxed_in": "r²SCAN", "starting_structure": "a calculated one from the Materials Project"}, "ground_state": {"method": "r²SCAN", "program": "dft", "energy_above_hull_meV_per_atom": 0, "band_gap_eV": 0.25, "magnetic_order": "antiferromagnetic"}, "notes_on_the_results": {"notes": ["The remaining notes are on the crystal's structure and ground state.", "In its magnetic order, a distortion shifts atoms by up to 0.03 Å, which is averaged out in the structure that is given."]}, "run_times": {"this_property": ["HSE06 single point with band energies, 4 runs (36 atoms, 12 k-points, spin-polarised): from 5.3 min (bands at 4 k-points) to 18 min (bands at 10 k-points) on 32 vCPUs (AMD EPYC), summing to 41 min.", "PBEsol+U single point, 2 runs (36 atoms, 9 k-points, spin-polarised): 18 to 26 s each on 4 vCPUs (AMD EPYC).", "PBEsol+U search for the lowest filling of the orbitals (36 atoms, 9 k-points, spin-polarised, light settings): 3.4 min on 16 vCPUs (AMD EPYC).", "Together these used 23 vCPU-hours."]}}